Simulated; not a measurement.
{"step": "Ta(CH3OH)(CH3O)4(NH)* → Ta(CH3O)4(NH)* + CH3OH*", "face": "ε-TaN(10-11)", "about": "Part of a network of reactions for the thermal atomic layer deposition of TaN on itself. The slab was cut from the crystal at rev-vdW-DF2's lattice (a = 5.210, c = 2.913 Å), and is 9.2 Å thick, with its lowest 58% of atoms held and N outermost. In rev-vdW-DF2 it had the lowest surface energy of 12 endings with the film's own formula, of 4 low-index faces that aren't polar, each in its smallest cell. In rev-vdW-DF2's tests of this slab with Cl, CO and an adatom, a finer k-mesh than the energies' moved an energy of adsorption by up to 0.02 eV (0.7%), a wider cell (where the site was the same) by 0.006 eV (0.3%), and more held layers by 0.03 eV (1.1%), where the percentages are of those energies' mean size. Vibrations are taken on a rigid slab, so by the reduced mass the stretch of a bond to one of its N, other than H's, can be a quarter or more too low. The film is taken to be this form of the crystal, though it may grow in another, or be amorphous.", "method": "Plane-wave PAW DFT in our DFT code. rev-vdW-DF2 made the structures and vibrations, from starts that learned potentials proposed, and r²SCAN+rVV10, optB88-vdW and RPBE are single points on those structures. optB88-vdW is close kin to rev-vdW-DF2, so their agreement shows little, and RPBE has no dispersion, so it binds large fragments too weakly. A star marks what is adsorbed. Each fragment is alone in its cell on a clean face, where a film that grows is crowded and rough. Energies are electronic, with no zero-point energy unless they say so. The slab is Ta84N84, with its lowest 98 atoms held, in a cell of 1.96 nm² by 27.5 Å, with a dipole correction. Its k-mesh is 2×2 shifted for structures and 2×2 shifted for energies, which are extrapolated from a Gaussian smearing of 0.2 eV. Each energy had a search for lower electronic states. rev-vdW-DF2's also tested for a magnet, and the other methods have spin only where it found one. Wavenumbers are with the slab held still, so by the reduced mass the stretch of a bond to one of its atoms is too low, by up to about half where that atom is much the lighter. Reactants and products are each at their lowest found, and apart, from runs that aren't among those timed here. Atoms count as bonded within 1.22 times the sum of their covalent radii plus 0.1 Å, and hollows of different stacking aren't told apart.", "search": "The learned potential PET-MAD began 18 scans and 40 guesses with the bonds half made, and refined the lowest, which it also tried at 24 other places. Another learned potential climbed from 32 copies of the lowest tops. DFT tried 4 of the lowest paths, and a lower one may exist. Moves between sites and conformers are taken to be faster than the step. One calculator jumped between all these structures, which is the likely cause of any warning on its trajectory's energy.", "known_errors": ["Against 15 barriers of small molecules on Ru, Rh, Ir and NiAl, derived from measurements (three are those of functionals that match molecular beams, one of them RPBE), the mean absolute error was 0.41 eV (46% of the mean size) in rev-vdW-DF2, 0.50 (55%) in r²SCAN+rVV10, 0.35 (39%) in optB88-vdW and 0.16 (18%) in RPBE. On average rev-vdW-DF2 put the 7 from the gas 0.56 eV (77%) too low, the 5 splittings on the surface 0.29 eV (31%) too low and the 3 recombinations 0.28 eV (22%) too high. In rev-vdW-DF2, 29 differences between them of over 0.2 eV (0.87 on average) were 58% off, and 86% had the right sign. So rev-vdW-DF2 missed our pass mark (0.2 eV and 25%, with differences under 50% off and 85% right in sign). RPBE met it. Trends between faces are barely tested. No measured case had a halogen, a precursor or a large ligand, or was on Mo or a silicide.", "In all 26 whole reactions that were checked against tabulated enthalpies (of metal halides, carbonyls and RuO₄), all four methods put the way from the gaseous precursor to the film too far uphill, by a mean 1.6 to 1.9 eV a molecule (47% to 57% of the mean size). Their spread doesn't show this error, and how it's shared among the steps is unknown.", "A random 162 steps were searched again on PET-MAD alone, about three times as hard and from another seed. In rev-vdW-DF2 its top was over 0.1 eV lower (about 14% of a typical barrier) in 24, and that much higher in 11. Only 10 of the lower ones were converged saddles that lead to the products, and those were at most 0.5 eV lower.", "As a test of the program alone, VASP made r²SCAN+rVV10 single points on the same structures for 1099 steps of smaller fragments without spin. Its barriers differed from our DFT code's by a mean 0.004 eV (0.6% of their mean size), and by at most 0.03."], "outcome": "In DFT a rough band between a minimum of the reactants and one of the products showed no saddle above both, so the top is the highest minimum on it.", "top_above_the_reactants_eV": {"rev-vdW-DF2": 0.05, "r²SCAN+rVV10": 0.02, "optB88-vdW": 0.12, "RPBE": 0.26, "range": "0.24 eV, 213% of their mean size (0.10 eV without RPBE)"}, "reaction_energy_eV": {"rev-vdW-DF2": -1.38, "r²SCAN+rVV10": -1.42, "optB88-vdW": -1.33, "RPBE": -1.32, "range": "0.10 eV, 7% of their mean size (0.09 eV without RPBE)", "signs": "agree"}, "rates": {"about": "By transition-state theory, at kT/h over the highest in free energy of the top and the two sides, with no tunnelling, diffusion or count of equivalent paths. Where two fragments meet, a constant is per site, and is to be multiplied by both coverages. The adsorbate's atoms vibrate harmonically on a rigid slab, with imaginary modes and those under 50 cm⁻¹ raised to that, which understates the entropy of what is loosely bound.", "°C": [200, 300, 400], "forward": {"rev-vdW-DF2_zero_point_change_to_the_top_eV": -0.08, "rev-vdW-DF2_prefactor_over_the_top_at_300_°C_per_s": "9.4e+12", "log10_rate_constant_per_s": {"rev-vdW-DF2": [13.0, 13.1, 13.1], "r²SCAN+rVV10": [13.0, 13.1, 13.1], "optB88-vdW": [12.5, 12.7, 12.8], "RPBE": [11.0, 11.4, 11.7], "range": [2.0, 1.7, 1.4], "range_without_RPBE": [0.5, 0.4, 0.3]}}, "backward": {"rev-vdW-DF2_zero_point_change_to_the_top_eV": -0.03, "rev-vdW-DF2_prefactor_over_the_top_at_300_°C_per_s": "3.0e+12", "log10_rate_constant_per_s": {"rev-vdW-DF2": [-2.7, 0.0, 1.9], "r²SCAN+rVV10": [-3.2, -0.4, 1.5], "optB88-vdW": [-2.6, 0.1, 1.9], "RPBE": [-4.1, -1.1, 0.9], "range": [1.5, 1.2, 1.0], "range_without_RPBE": [0.6, 0.5, 0.4]}}}, "in_rev-vdW-DF2": {"apart": {"Ta(CH3OH)(CH3O)4(NH)*": "Ta to 4 Ta; O to 1 Ta (×3); N to 2 Ta", "Ta(CH3O)4(NH)*": "Ta to 2 N and 4 Ta; O to 1 Ta (×3); N to 2 Ta", "CH3OH*": "O to 1 Ta"}, "along_the_path": {"before": {"eV_against_the_top_on_the_structures_mesh": 0.0, "parting_Ta1–O6_Å": 2.78, "bonded": "Ta to 2 N and 3 Ta; O to 1 Ta (×3); C to 1 Ta; H to 1 Ta; N to 2 Ta"}, "top": {"eV_against_the_top_on_the_structures_mesh": 0.0, "parting_Ta1–O6_Å": 2.78, "bonded": "Ta to 2 N and 3 Ta; O to 1 Ta (×3); C to 1 Ta; H to 1 Ta; N to 2 Ta"}, "after": {"eV_against_the_top_on_the_structures_mesh": -1.14, "parting_Ta1–O6_Å": 5.34, "bonded": "Ta to 2 N and 4 Ta; O to 1 Ta (×3); N to 2 Ta"}}, "at_the_top": {"bonds_to_the_slab_Å": {"Ta1–N(s)": [2.07, 2.42], "Ta1–Ta(s)": [2.98, 3.29, 3.46], "O6–Ta(s)": [2.33], "C8–Ta(s)": [2.65], "H9–Ta(s)": [2.2], "O17–Ta(s)": [2.14], "O22–Ta(s)": [2.05], "N28–Ta(s)": [2.2, 2.24]}, "own_bonds_Å": {"C2–O6": 1.44, "C8–H9": 1.14, "Ta1–O12": 2.01, "C8–O12": 1.38, "Ta1–O17": 2.23, "C13–O17": 1.42, "Ta1–O22": 2.22, "C18–O22": 1.44, "Ta1–O27": 1.95, "C23–O27": 1.41, "Ta1–N28": 2.21}, "bader_charge_e": -0.85, "bader_charges_e": {"Ta1": 2.68, "C2": 0.44, "O6": -1.13, "C8": 0.51, "O12": -1.1, "C13": 0.48, "O17": -1.16, "C18": 0.46, "O22": -1.17, "C23": 0.54, "O27": -1.1, "N28": -1.43}, "work_function_eV": {"clean": 4.27, "with_it": 3.54}, "d_band_centre_of_the_bonded_atoms_when_clean_eV": 0.89, "largest_move_of_a_slab_atom_Å": 0.13, "wavenumbers_cm-1": "13 66 73 84 91 96 106 107 123 125 136 149 158 166 175 190 204 221 239 251 255 259 285 309 312 325 348 362 375 396 408 423 439 476 488 512 547 635 882 976 984 1019 1055 1085 1092 1105 1120 1123 1127 1130 1133 1139 1140 1144 1333 1345 1396 1399 1405 1416 1425 1428 1431 1431 1436 1439 1442 1446 1463 1478 2531 2597 2880 2897 2923 2939 2947 2951 2953 2971 2979 3003 3007 3036 3045 3259 3317", "structure_Å": "Ta1 0.00 0.00 1.38; C2 -1.09 3.52 2.40; H3 -0.91 3.09 3.40; H4 -1.96 4.20 2.42; H5 -0.21 4.06 2.04; O6 -1.34 2.44 1.47; H7 -2.28 2.13 1.56; C8 -0.41 -2.99 2.05; H9 -1.29 -3.22 1.36; H10 -0.59 -3.65 2.92; H11 0.57 -3.34 1.60; O12 -0.39 -1.67 2.43; C13 3.15 -0.75 2.22; H14 3.85 0.07 1.97; H15 3.70 -1.71 2.19; H16 2.76 -0.61 3.24; O17 2.07 -0.81 1.30; C18 2.03 2.31 2.61; H19 1.56 1.91 3.52; H20 3.10 2.06 2.59; H21 1.93 3.41 2.57; O22 1.37 1.74 1.46; C23 -0.77 0.13 4.41; H24 -0.63 0.88 5.21; H25 -0.25 -0.80 4.70; H26 -1.85 -0.10 4.32; O27 -0.27 0.64 3.20; N28 -2.09 -0.17 0.71; H29 -2.39 -1.05 1.16; Ta(s) -1.18 -0.64 -1.28; Ta(s) 2.15 -1.17 -0.81; N(s) -0.09 1.16 -0.74; Ta(s) 1.82 2.29 -0.46; N(s) 0.25 -1.46 -0.06; Ta(s) -1.55 2.66 -0.84; Ta(s) -0.23 -3.37 -0.56; Ta(s) -3.85 0.41 -0.49"}}, "notes": ["Whatever has over nine atoms other than H is in a wider cell than the rest. Each energy is taken against its own cell's clean slab.", "Another path has a saddle in rev-vdW-DF2, at +0.45 eV from this top."], "run_times": ["a search for a fragment's poses with the learned potential PET-MAD (197 atoms): 2,383 s on 16 vCPUs (AMD EPYC).", "a search for a step's saddles with the learned potential PET-MAD (197 atoms): 5,041 s on 16 vCPUs (Intel Xeon).", "rev-vdW-DF2 search for a saddle and its ends in our DFT code, with the learned potential PET-MAD choosing the steps, 2 runs (197 atoms): 6,329 to 23,335 s each on 16 vCPUs (Intel Xeon).", "rev-vdW-DF2 relaxation of a slab in our DFT code (168 atoms): 202 s on 16 vCPUs (Intel Xeon).", "a run of our DFT code that needed more memory, 2 runs (168 to 197 atoms): 312 to 1,018 s each on 16 vCPUs (AMD EPYC, Intel Xeon).", "rev-vdW-DF2 single point on a slab in our DFT code, with a search for lower electronic states, 2 runs (168 to 197 atoms): 771 to 890 s each on 32 vCPUs (AMD EPYC).", "r²SCAN+rVV10 single point on a slab in our DFT code, with a search for lower electronic states, 2 runs (168 to 197 atoms): 1,000 to 1,031 s each on 16 vCPUs (Intel Xeon).", "optB88-vdW single point on a slab in our DFT code, with a search for lower electronic states, 2 runs (168 to 197 atoms): 421 to 496 s each on 16 vCPUs (AMD EPYC, Intel Xeon).", "RPBE single point on a slab in our DFT code, with a search for lower electronic states, 2 runs (168 to 197 atoms): 145 to 431 s each on 16 vCPUs (AMD EPYC, Intel Xeon).", "rev-vdW-DF2 single point on a slab in our DFT code, with a search for lower electronic states (168 atoms): 192 s on 16 vCPUs (AMD EPYC).", "searches for saddles and their ends with a learned potential, and not DFT (197 atoms): 24 s on one shared H100.", "rev-vdW-DF2 force constants of an adsorbate by finite differences in our DFT code, 5 runs (197 atoms): 4,224 to 8,565 s each on 16 vCPUs (AMD EPYC, Intel Xeon)."]}